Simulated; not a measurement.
{"formula": "LaIn8", "space_group": "I4/mmm", "property": "plasma frequency and Fermi velocity", "method": {"name": "r²SCAN", "program": "The DFT code and BoltzTraP2 26.3.1", "known_error": "In our tests on 28 metals, its plasma frequencies missed the measured ones by 13% in the median and were mostly too high, most of all in the magnets Fe and FeSn, at 1.7 and 2.6 times the measured."}, "notes": ["BoltzTraP2 interpolated the bands from 1595 irreducible k-points. The sums over the Fermi surface are at 300 K, without spin–orbit coupling. The plasma frequency is Drude's, unscreened. All electrons are taken to have one mean free path λ, which isn't calculated. Correlations that make electrons heavier are left out."], "structure": {"cell": {"a": 9.994, "c": 4.806}, "sites": [["La", "2a", 0, 0, 0], ["In", "8h", 0.3232, 0.3232, 0], ["In", "8i", 0.3431, 0, 0]], "relaxed_in": "r²SCAN", "starting_structure": "a calculated one from the Alexandria database"}, "values": {"plasma_frequency_eV": 5.34, "rms_fermi_velocity_1e5_m_per_s": 7.26, "resistivity_times_mean_free_path_1e-16_ohm_m2": 13.8, "lowest_plasma_frequency_eV": 5.16, "highest_plasma_frequency_eV": 5.68, "resistivity_times_mean_free_path_along_best_axis_1e-16_ohm_m2": 12.1, "resistivity_times_mean_free_path_along_worst_axis_1e-16_ohm_m2": 14.8}, "ground_state": {"method": "r²SCAN", "program": "dft", "energy_above_hull_meV_per_atom": 60, "magnetic_order": "none"}, "notes_on_the_results": {"notes": ["The plasma frequency is 5.16 eV in the ab plane and 5.68 along c, with a root mean square of 5.34. On their own k-mesh, these sums have 0.55 states per eV and atom at the Fermi level.", "The resistivity times λ is 14.8 × 10⁻¹⁶ Ω m² in the ab plane and 12.1 along c, with a harmonic mean of 13.8."]}, "run_times": {"this_property": ["r²SCAN single point with band energies (9 atoms, 180 k-points, bands at 42 k-points): 17 s on 4 vCPUs (AMD EPYC).", "r²SCAN single point with band energies, 8 runs (9 atoms, 180 k-points): from 9 s (bands at 110 k-points) to 44 s (bands at 1,595 k-points) on 16 vCPUs (AMD EPYC), summing to 2.7 min.", "BoltzTraP2, band interpolation and Boltzmann transport, 5 runs (9 atoms): from 6 s (6 bands, 42 irreducible k-points) to 28 s (7 bands, 1,595 irreducible k-points) on 4 vCPUs (AMD EPYC), summing to 63 s.", "Together these used 49 vCPU-minutes."]}}